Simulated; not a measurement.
{"formula": "Y3In3TiTe8", "space_group": "R-3m", "property": "a calculation that gave no result", "of": {"calculation": "the phonons' Boltzmann equation", "settings": {"functional": "r2SCAN", "temperature": 300, "grain": 100}}, "method": {"name": "the phonons' Boltzmann equation, for the crystal as relaxed in r²SCAN+rVV10", "program": "dft"}, "notes": ["The remaining notes are on the crystal's structure and ground state.", "r²SCAN+rVV10 can give a metal moments that are too large, or that the real one lacks, and can choose the wrong order."], "caution": "The crystal's structure or ground state is in some doubt; see the notes after the results.", "structure": {"cell": {"a": 8.545, "c": 23.567}, "sites": [["Y", "9d", 0.5, 0, 0.5], ["In", "9e", 0.5, 0, 0], ["Ti", "3b", 0, 0, 0.5], ["Te", "6c", 0, 0, 0.2431], ["Te", "18h", 0.1556, 0.8444, 0.5722]], "relaxed_in": "r²SCAN+rVV10", "starting_structure": "a calculated one from the Alexandria database"}, "ground_state": {"method": "r²SCAN+rVV10", "program": "dft", "energy_above_hull_meV_per_atom": 60, "magnetic_order": "ferromagnetic", "kind_of_order_is_decided_in_this_method": false}, "notes_on_the_results": {"notes": ["The conductivity isn't settled, since in 2 of the first 2 pairs of displaced supercells the electrons settled with other magnetic moments than the crystal's at rest. The supercells have other k-points and another smearing than the ground state, which can change a metal's moments too.", "The remaining notes are on the crystal's structure and ground state.", "The magnetic order is undecided, since the lowest states are too close to rank with confidence.", "In its magnetic order, a distortion shifts atoms by up to 0.02 Å, which is averaged out in the structure that is given."]}, "run_times": {"this_calculation": ["Drawing of randomly displaced supercells: 2 s on 4 vCPUs (Intel Xeon).", "r²SCAN+rVV10 single point, 2 runs (150 atoms, 2×2×2 k-mesh, spin-polarised): 5.7 to 6.7 min each on 32 vCPUs (AMD EPYC).", "r²SCAN+rVV10 single point, 2 runs (90 atoms, 2×2×2 k-mesh, spin-polarised): 3.6 to 4.3 min each on 16 vCPUs (AMD EPYC).", "Together these used 8.7 vCPU-hours."]}}